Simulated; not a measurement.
{"formula": "Nb13Pt3", "space_group": "Amm2", "property": "electric field gradients and quadrupole couplings", "method": {"name": "r²SCAN", "program": "dft", "known_error": "These runs use's own PAW data, which differ from the ground state's."}, "notes": ["The gradients are for atoms at rest. Vzz is the tensor's principal value of largest size. A coupling is the size of eQVzz/h, for the isotope's tabulated quadrupole moment Q (Stone, IAEA, INDC(NDS)-0833, 2021). A site's number counts its element's sites in the structure's order.", "Spin–orbit coupling is left out, which can move the gradients at and beside Pt. In our tests it moved some heavy elements' by next to nothing, and Bi's in Bi₂Se₃ by over half."], "caution": "Some of these results are doubtful; see the notes after them.", "structure": {"cell": {"a": 6.668, "b": 9.209, "c": 9.084}, "sites": [["Nb", "2a", 0, 0, 0], ["Nb", "2a", 0, 0, 0.4916], ["Nb", "2b", 0.5, 0, 0.5028], ["Nb", "4c", 0.2484, 0, 0.745], ["Nb", "4d", 0, 0.2461, 0.7458], ["Nb", "4e", 0.5, 0.2441, 0.2431], ["Nb", "8f", 0.2495, 0.2489, 0.9983], ["Pt", "2b", 0.5, 0, 0.9819], ["Pt", "4c", 0.2538, 0, 0.2537]], "relaxed_in": "r²SCAN", "starting_structure": "a calculated one from the Alexandria database"}, "values": {"sites": {"Nb1": {"Vzz_1e21_V_per_m2": 7.49, "asymmetry": 0.3, "isotope": "93Nb", "quadrupole_coupling_size_MHz": 57.9, "highest_NQR_line_MHz": 9.58}, "Nb2": {"Vzz_1e21_V_per_m2": 2.75, "asymmetry": 0.45, "isotope": "93Nb", "quadrupole_coupling_size_MHz": 21.3, "highest_NQR_line_MHz": 3.49}, "Nb3": {"Vzz_1e21_V_per_m2": -0.88, "asymmetry": 0.96, "isotope": "93Nb", "quadrupole_coupling_size_MHz": 6.81, "highest_NQR_line_MHz": 1.04}, "Nb4": {"Vzz_1e21_V_per_m2": -3.31, "asymmetry": 0.46, "isotope": "93Nb", "quadrupole_coupling_size_MHz": 25.6, "highest_NQR_line_MHz": 4.2}, "Nb5": {"Vzz_1e21_V_per_m2": 1.07, "asymmetry": 0.69, "isotope": "93Nb", "quadrupole_coupling_size_MHz": 8.28, "highest_NQR_line_MHz": 1.33}, "Nb6": {"Vzz_1e21_V_per_m2": 7.65, "asymmetry": 0.07, "isotope": "93Nb", "quadrupole_coupling_size_MHz": 59.2, "highest_NQR_line_MHz": 9.86}, "Nb7": {"Vzz_1e21_V_per_m2": 9.25, "asymmetry": 0.22, "isotope": "93Nb", "quadrupole_coupling_size_MHz": 71.6, "highest_NQR_line_MHz": 11.9}, "Pt1": {"Vzz_1e21_V_per_m2": -6.7, "asymmetry": 0.61, "Vzz_axis": "along b"}, "Pt2": {"Vzz_1e21_V_per_m2": 18.0, "asymmetry": 0.32, "Vzz_axis": "along a"}}}, "ground_state": {"method": "r²SCAN", "program": "dft", "energy_above_hull_meV_per_atom": 92, "magnetic_order": "none"}, "notes_on_the_results": {"notes": ["By Löwdin's projections in the DFT code, Pt1's d orbitals hold 8.80 electrons, and dxy + dx²−y² − (dxz + dyz)/2 − dz² is +0.03, with z along the axis of Vzz; Pt2's d orbitals hold 8.82 electrons, and dxy + dx²−y² − (dxz + dyz)/2 − dz² is −0.07, with z along the axis of Vzz. These counts move charge from anions to cations, so they compare only between sites with like neighbours, and to about 0.03 electron. A positive imbalance makes Vzz more positive, but uneven p orbitals, which aren't counted, often outweigh it.", "The gradient at Pt1 and Pt2 is what is left of large parts that cancel.", "At Nb1, Nb2, Nb3, Nb4, Nb5, Nb6 and Nb7, a coarser mesh of k-points may change the gradient by up to a quarter, or by 0.04 × 10²¹ V/m² where it is small.", "We haven't compared a gradient at Pt1 and Pt2 with measurement, so the known error doesn't cover it.", "Where the asymmetry is near 1, Vzz's sign and axis say little.", "The remaining notes are on the crystal's structure and ground state.", "The crystal lies 92 meV per atom above another structure of this formula, one from our own calculations in space group Fm-3."]}, "run_times": {"this_property": ["r²SCAN single point with electric field gradients (16 atoms, 700 k-points): 5.0 min on 4 vCPUs (Intel Xeon).", "r²SCAN single point with electric field gradients on a coarser k-mesh as a check (16 atoms, 320 k-points): 52 s on 4 vCPUs (Intel Xeon).", "r²SCAN single point (16 atoms, 320 k-points): 27 s on 16 vCPUs (AMD EPYC).", "Together these used 31 vCPU-minutes."]}}